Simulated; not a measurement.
{"formula": "Rb2CoCl4", "space_group": "Pnma", "property": "dielectric response", "method": {"name": "r²SCAN+U+rVV10 (U = 2.3 eV on Co) finite displacements for the vibrations and the Born charges, by forces and Berry phases, and HSE06 perturbation theory for the electronic permittivity, at 0 K, in its magnetic order and averaged over that order's domains", "program": "dft", "known_error": "In our tests of this method on magnetic insulators in which HSE06 gave a value, most of them with a U, the electronic permittivity was typically 5% from the measured one (12 crystals, whose mean errors reached 10%), and the static one typically 7% (15, many measured at room temperature, whose mean errors reached 21%)."}, "notes": ["Perturbation theory here doesn't take r²SCAN with spin, so the electronic permittivity is HSE06's, on the same structure.", "The indices and the reflectance, at normal incidence, hold well below the gap and above the vibrations, and the polarisability is by Clausius and Mossotti's relation. A single permittivity is a mean over directions, and the single index and the reflectance follow from the mean electronic permittivity. The principal indices are listed lowest first, and the birefringence is their spread.", "Tensors have x along a and y in the plane of a and b, and a Born tensor is that of the atom at its site's listed position, with a row for each direction of the field. An element's sites are numbered in the structure's order.", "The listed frequencies are harmonic, at Γ and transverse, with each degenerate set given once. Stability away from Γ wasn't calculated.", "The remaining notes are on the crystal's structure and ground state.", "In our tests on five chlorides and bromides, the gap in r²SCAN with a U was up to 1.5 eV too narrow.", "r²SCAN+U+rVV10 can choose the wrong magnetic order, or give one to a crystal that really has none."], "caution": "Some of these results are doubtful; see the notes after them.", "values": {"static_permittivity": 7.88, "electronic_permittivity": 2.57, "ionic_permittivity": 5.3, "refractive_index": 1.6, "principal_refractive_indices": [1.591, 1.605, 1.615], "birefringence": 0.023, "reflectance_below_the_gap": 0.054, "electronic_polarisability_Å3_per_formula_unit": 16.8, "static_permittivity_tensor": [[5.1, 0, 0], [0, 11.3, 0], [0, 0, 7.23]], "electronic_permittivity_tensor": [[2.61, 0, 0], [0, 2.58, 0], [0, 0, 2.53]], "born_charges_e": [{"site": "Rb1", "mean": 1.26, "tensor": [[1.25, 0, 0.01], [0, 1.21, 0], [-0.01, 0, 1.31]]}, {"site": "Rb2", "mean": 1.24, "tensor": [[1.36, 0, -0.01], [0, 1.21, 0], [0, 0, 1.14]]}, {"site": "Co", "mean": 1.67, "tensor": [[1.76, 0, 0.03], [0, 1.69, 0], [0.05, 0, 1.55]]}, {"site": "Cl1", "mean": -1.04, "tensor": [[-0.92, 0, -0.22], [0, -0.82, 0], [-0.22, 0, -1.39]]}, {"site": "Cl2", "mean": -1.04, "tensor": [[-1.55, 0, -0.01], [0, -0.77, 0], [-0.03, 0, -0.79]]}, {"site": "Cl3", "mean": -1.04, "tensor": [[-0.95, -0.16, 0.13], [-0.22, -1.26, 0.28], [0.09, 0.26, -0.91]]}], "infrared_active_frequencies_cm-1": [26, 29, 32, 42, 51, 54, 60, 75, 76, 79, 85, 91, 91, 97, 103, 105, 106, 121, 126, 126, 128, 136, 149, 149, 292, 293, 319, 321, 326, 333, 336], "permittivity_that_each_adds": [1.52, 0.27, 0.11, 0.65, 0.81, 0.03, 0.01, 0.06, 0.3, 0.15, 0.03, 0.07, 0.07, 0.06, 0.18, 0.06, 0.27, 0.01, 0.08, 0.01, 0.09, 0.04, 0.0, 0.13, 0.01, 0.01, 0.08, 0.1, 0.1, 0.0, 0.0], "other_optical_frequencies_cm-1": [13, 20, 25, 27, 30, 35, 35, 38, 42, 50, 52, 53, 54, 57, 59, 61, 62, 67, 67, 71, 73, 73, 74, 79, 86, 90, 96, 103, 104, 107, 109, 115, 122, 123, 126, 128, 130, 135, 137, 151, 152, 291, 292, 313, 317, 320, 321, 321, 332, 337], "highest_polar_longitudinal_frequency_cm-1": 347}, "structure": {"cell": {"a": 9.249, "b": 7.089, "c": 12.511}, "sites": [["Rb", "4c", 0.019, 0.25, 0.1742], ["Rb", "4c", 0.3724, 0.25, 0.9132], ["Co", "4c", 0.2747, 0.25, 0.5755], ["Cl", "4c", 0.1839, 0.25, 0.4068], ["Cl", "4c", 0.5186, 0.25, 0.5914], ["Cl", "8d", 0.1767, -0.0064, 0.6539]], "relaxed_in": "r²SCAN+U+rVV10 (U = 2.3 eV on Co)", "starting_structure": "a measured one from the Crystallography Open Database"}, "ground_state": {"method": "r²SCAN+U+rVV10", "program": "dft", "energy_above_hull_meV_per_atom": 1, "magnetic_order": "ferrimagnetic", "kind_of_order_is_decided_in_this_method": false}, "notes_on_the_results": {"notes": ["Of the 5.30 that the ions add to the mean permittivity, 1.52 comes from the vibration at 26 cm⁻¹ (kinetic energy 89% Cl), 0.81 from that at 51 cm⁻¹ (69% Cl and 28% Rb) and 0.65 from that at 42 cm⁻¹ (79% Rb and 17% Cl). The polar vibrations' mean frequency, weighted by what each adds and taken over inverse squares, is 39 cm⁻¹.", "The lowest optical vibration's kinetic energy is 96% Cl, and the highest one's 62% Cl and 38% Co.", "The lowest frequency is too near zero to tell whether the crystal would distort, since for such a vibration a real one under 20 cm⁻¹ can't be told from an imaginary one.", "The structure's symmetry forbids piezoelectricity.", "For comparison, the crystal was relaxed again and calculated wholly in PBEsol, with a U of 3.32 eV on Co, without dispersion forces. Its volume there is 2.0% larger. Its gap on the k-mesh is then 2.83 eV. That gives a mean electronic permittivity of 2.75 and no firm static one, with the lowest vibration at 18i cm⁻¹. That relaxation, and any run in PBEsol with phonons or Berry phases, count in this record's times, but not in its values.", "The remaining notes are on the crystal's structure and ground state.", "An atom of Co has a shortest bond of 2.26 Å, against 2.08 in the starting structure.", "The magnetic order is undecided, since the lowest states are too close to rank with confidence.", "The gap depends on the order: in r²SCAN+U+rVV10 and on the same k-points, another state, with opposed spins and no net moment, has a gap that is 0.07 eV wider."]}, "run_times": {"this_property": ["r²SCAN+U+rVV10 finite-difference Γ-point phonons with their ground state (28 atoms, 12 k-points, spin-polarised): 45 min on 16 vCPUs (Intel Xeon).", "r²SCAN+U+rVV10 single point with Berry-phase polarisation, 105 runs (28 atoms, 24 k-points, spin-polarised): 20 to 79 s each on 16 vCPUs, summing to 84 min.", "HSE06 single point (28 atoms, 4 k-points, spin-polarised): 8.2 min on 16 vCPUs (Intel Xeon).", "HSE06 DFPT permittivity and Born charges with their ground state (28 atoms, 4 k-points, further k-points of its own for the field's response, spin-polarised): 22 min on 32 vCPUs (Intel Xeon).", "PBEsol+U single point, 2 runs (28 atoms, 12 k-points, spin-polarised): 37 to 41 s each on 4 vCPUs (AMD EPYC).", "PBEsol+U single point (28 atoms, 48 k-points, spin-polarised): 38 s on 16 vCPUs (AMD EPYC).", "PBEsol+U search for the lowest filling of the orbitals (28 atoms, 4 k-points, spin-polarised, light settings): 88 s on 4 vCPUs (AMD EPYC).", "PBEsol+U relaxation (28 atoms, 12 k-points, spin-polarised, 5 steps): 29 s on 16 vCPUs (AMD EPYC).", "PBEsol+U single point with band energies, 3 runs (28 atoms, 48 k-points, spin-polarised): from 48 s (bands at 13 k-points) to 87 s (bands at 60 k-points) on 16 vCPUs (AMD EPYC), summing to 3.2 min.", "PBEsol+U DFPT Γ-point phonons, permittivity and Born charges with their ground state (28 atoms, 24 k-points, further k-points of its own for the field's response, spin-polarised): 8.9 min on 16 vCPUs (Intel Xeon).", "Together these used 52 vCPU-hours."]}}